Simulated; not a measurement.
{"formula": "Pd5Pt6Bi", "space_group": "Immm", "property": "electric field gradients and quadrupole couplings", "method": {"name": "r²SCAN", "program": "our DFT code", "known_error": "These runs use's own PAW data, which differ from the ground state's."}, "notes": ["Spin–orbit coupling is left out, which can move the gradients at and beside Pt and Bi. In our tests it moved some heavy elements' by next to nothing, and Bi's in Bi₂Se₃ by over half."], "caution": "Some of these results are doubtful; see the notes after them.", "values": {"sites": {"Pd1": {"Vzz_1e21_V_per_m2": 2.39, "asymmetry": 0.26, "isotope": "105Pd", "quadrupole_coupling_size_MHz": 38.2, "highest_NQR_line_MHz": 11.3}, "Pd2": {"Vzz_1e21_V_per_m2": -3.7, "asymmetry": 0.14, "isotope": "105Pd", "quadrupole_coupling_size_MHz": 59.0, "highest_NQR_line_MHz": 17.6}, "Pd3": {"Vzz_1e21_V_per_m2": 2.13, "asymmetry": 0.31, "isotope": "105Pd", "quadrupole_coupling_size_MHz": 34.0, "highest_NQR_line_MHz": 10.0}, "Pt1": {"Vzz_1e21_V_per_m2": -3.42, "asymmetry": 0.22}, "Pt2": {"Vzz_1e21_V_per_m2": 5.81, "asymmetry": 0.15}, "Bi": {"Vzz_1e21_V_per_m2": 9.46, "asymmetry": 0.82, "Vzz_axis": "along b", "isotope": "209Bi", "quadrupole_coupling_size_MHz": 96.6, "highest_NQR_line_MHz": 15.2}}}, "structure": {"cell": {"a": 4.013, "b": 8.132, "c": 11.637}, "sites": [["Pd", "2a", 0, 0, 0], ["Pd", "4i", 0, 0, 0.3348], ["Pd", "4j", 0.5, 0, 0.169], ["Pt", "4h", 0, 0.2652, 0.5], ["Pt", "8l", 0, 0.2449, 0.1694], ["Bi", "2d", 0.5, 0, 0.5]], "relaxed_in": "r²SCAN", "starting_structure": "a calculated one from the Alexandria database"}, "ground_state": {"method": "r²SCAN", "program": "our DFT code", "energy_above_hull_meV_per_atom": 53, "magnetic_order": "none"}, "notes_on_the_results": {"notes": ["The gradients are for atoms at rest. Vzz is the tensor's principal value of largest size. A coupling is the size of eQVzz/h, for the isotope's tabulated quadrupole moment Q (Stone, IAEA, INDC(NDS)-0833, 2021, and for Bi arXiv:2503.19488). A site's number counts its element's sites in the structure's order.", "By Löwdin's projections in our DFT code, Bi's p orbital along the axis of Vzz holds 1.00 electrons, and the two across it 1.00 each on average. These counts move charge from anions to cations, so they compare only between sites with like neighbours, and to about 0.03 electron. In our tests an imbalance of under 0.2 electron followed the gradient poorly.", "The gradient at Pd1, Pd2, Pd3, Pt1 and Pt2 is what is left of large parts that cancel. In our repeats of gradients over 0.3 × 10²¹ V/m² that passed our other checks, our DFT code's and VASP's sizes differed by over a quarter at 3 of 36 sites of Pd.", "At Pd1, Pd2, Pd3, Pt1 and Pt2, a coarser mesh of k-points may change the gradient by up to a quarter, or by 0.04 × 10²¹ V/m² where it is small.", "We haven't compared a gradient at Pt1 and Pt2 with measurement, so the known error doesn't cover it.", "Where the asymmetry is near 1, Vzz's sign and axis say little."]}, "run_times": {"this_property": ["Our DFT code, r²SCAN single point with electric field gradients (12 atoms, 1,080 k-points): 4.1 min on 4 vCPUs (Intel Xeon).", "Our DFT code, r²SCAN single point with electric field gradients on a coarser k-mesh as a check (12 atoms, 540 k-points): 30 s on 4 vCPUs (Intel Xeon).", "Our DFT code, r²SCAN single point (12 atoms, 540 k-points): 22 s on 16 vCPUs (AMD EPYC).", "Together these used 24 vCPU-minutes."]}}